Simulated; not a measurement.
{"formula": "In8SbAs7", "space_group": "F-43m", "property": "vacancy", "of": {"defect": "As vacancy", "site": ["As", "24g", 0.5005, 0.25, 0.25], "charge": 0}, "method": {"name": "r²SCAN+rVV10 supercell, relaxed in a fixed cell", "program": "dft", "known_error": "In 25 pure metals the vacancy's energy was 0.3 eV from the measured one on average and up to 1.1 eV off; no alloy or metallic compound was checked, and of magnetic compounds only two oxides, whose O vacancies were 0.3 and 0.9 eV too high."}, "notes": ["It is in a supercell of 64 atoms that repeats every 12.3 Å.", "Its cell was run without spin, so no moment was looked for. The defect shifts the Fermi level of so small a cell, so the energy can lie 0.5 eV above a lone defect's.", "In the compound the chemical potential of As is at most its element's, and wherever it is lower, the vacancy costs less by as much.", "An element's sites are numbered in the order in which the structure lists them.", "The values leave out spin–orbit coupling."], "caution": "The crystal's structure or ground state is in some doubt; see the notes after the results.", "values": {"formation_energy_with_its_atom_put_in_its_element_eV": 2.74, "the_same_with_no_atom_moved_eV": 3.31, "element_as": "grey As (space group R-3m)", "change_of_net_moment_muB": null}, "structure": {"cell": {"a": 12.278}, "sites": [["In", "16e", 0.1295, 0.1295, 0.1295], ["In", "16e", 0.6247, 0.6247, 0.6247], ["Sb", "4a", 0, 0, 0], ["As", "4b", 0.5, 0.5, 0.5], ["As", "24g", 0.5005, 0.25, 0.25]], "relaxed_in": "r²SCAN+rVV10", "starting_structure": "an ordered model of a disordered alloy, made by putting other elements into a structure from the Materials Project or the Crystallography Open Database and relaxing it with the learned potential PET-OMat"}, "ground_state": {"method": "r²SCAN+rVV10", "program": "dft", "energy_above_hull_meV_per_atom": 12, "magnetic_order": "none"}, "notes_on_the_results": {"notes": ["Of the sites that DFT relaxed, the cheapest is As2.", "Relaxing moves the nearest atoms: 4 In by between 0.46 Å inwards and 0.04 Å outwards. The only distance that shortens by 0.4 Å or more, to under 3.6 Å, is In–In, from 4.18 to 3.02 Å.", "A learned potential (PET-OMat) gave DFT its first guesses, and found no other low minimum by pushing the atoms around this vacancy. From the undistorted crystal, DFT reached the same energy. Also relaxed: As1, 0.47 eV higher (its largest move is In's 0.25 Å). That comparison is only on the relaxation's coarser k-points.", "The remaining notes are on the crystal's structure and ground state.", "The ground state's bands, in r²SCAN+rVV10, touch or overlap only slightly, and that functional can close a real gap."]}, "run_times": {"this_property": ["The learned potential PET-OMat, relaxations of a supercell with a vacancy (63 atoms, 2 defect positions): 39 s on 16 vCPUs (AMD EPYC).", "r²SCAN+rVV10 relaxation in a fixed cell, 4 runs (3×3×3 k-mesh): from 86 s (63 atoms, 5 steps) to 4.7 min (63 atoms, 9 steps) on 16 vCPUs (AMD EPYC), summing to 11 min.", "r²SCAN+rVV10 single point, 4 runs: from 17 s (16 atoms, 500 k-points) to 4.5 min (63 atoms, 5×5×5 k-mesh) on 16 vCPUs (AMD EPYC), summing to 6.8 min.", "r²SCAN+rVV10 single point (16 atoms, 108 k-points): 26 s on 4 vCPUs (AMD EPYC).", "Together these used 4.9 vCPU-hours.", "Its runs, timed or not, include those on the perfect crystal, but not any shared ones behind its element's energy."]}}